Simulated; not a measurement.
{"material": "amorphous SiO₂/largely crystalline HfO₂ with an oxide layer of 75% Ti and 25% W", "family": "dipole layers between amorphous silica and largely crystalline hafnia", "design": {"dopant": "W", "codopant": "Ti", "share": 75}, "added_cations_1e14_per_cm2": {"Ti": 5.44, "W": 1.81}, "method": "Learned potentials made this structure. NEP89 quenched the two films, and PET-MAD relaxed them, and then, with every mass set to 25 u, melted the middle of the stack at 5000 K, held it at 3200 K for 4.5 ps, cooled it to 1400 K in 9 ps and then to 100 K, and relaxed it. r²SCAN at 500 eV (PAW, Γ point, dipole correction) then relaxed it for up to 12 steps, towards 0.12 eV/Å. Atoms tagged 0 stayed where the potentials put them, and those tagged 2 moved as one body. The undoped stacks' and crystalline oxides' values were calculated beforehand in the DFT code, with the same PAW files. A threshold shift is the vacuum step of a blank, which is the same stack with a layer of HfO₂, less this stack's.", "check_against_measurements": "This method missed its check: for six elements, differences between mean shifts were 0.32 V off, where 0.25 was allowed and predicting no change gives 0.44. That supports a large change's direction, and not its size. The other quantities are unchecked. Measured with Ti alone, in other stacks: about +0.25 V for 1 nm of its oxide (Maeng et al., Applied Physics Letters 96, 082905, 2010). No measured shift was compared for W.", "limits": "There is no silicon channel, gate metal or fixed charge, and the layer was put at the interface by hand. The potentials have no explicit long-range electrostatics. PET-MAD's energies favour large dipoles more than r²SCAN's do, so it probably exaggerates differences between layers. The slab's free faces can set its gap. The melt's height is fixed by an assumed volume for each oxide, which the added thickness mostly repeats.", "note": "This is one small glass. Its step scatters from glass to glass by 0.6 to 1.2 V, depending on the layer, so only the mean of many is a prediction. A state's shares are as the DFT code divides it among the atoms, and another division would give other shares.", "zero_of_the_shifts": "The blank only adds HfO₂ to HfO₂, which should shift nothing, yet its vacuum step lies 0.26 ± 0.05 V from that of the stack with no layer, for an unknown cause. So the zero of these shifts is unsure by about that much, and those from the blank were mostly more negative than the measured ones. This layer's mean shift is negative from the blank and positive from the stack with no layer, so the calculation doesn't show which way it moves a threshold.", "threshold_shift_of_all_cells_V": {"mean": -0.244, "standard_error": 0.078, "cells": 125, "mean_from_the_stack_with_no_layer": 0.011}, "r2SCAN": {"vacuum_step_hafnia_less_silica_eV": -1.055, "slab_gap_eV": 2.694, "highest_filled_state_shares": {"O": 0.95, "Si": 0.0, "Hf": 0.05, "W": 0.0, "Ti": 0.0}, "lowest_empty_state_shares": {"O": 0.2, "Si": 0.01, "Hf": 0.02, "W": 0.03, "Ti": 0.74}, "threshold_shift_V": -0.735, "largest_force_left_eV_per_angstrom": 0.111, "dopants": {"Ti": {"effective_coordination_number": 4.38, "oxygen_bond_angstrom": 1.874, "share_of_its_oxygens_on_Si": 0.41, "share_of_its_oxygens_on_Hf": 0.55}, "W": {"effective_coordination_number": 5.12, "oxygen_bond_angstrom": 1.877, "share_of_its_oxygens_on_Si": 0.0, "share_of_its_oxygens_on_Hf": 0.91}}, "Si_O_Si_bridges": 41, "oxygens_on_one_Si": 14, "O_O_bonds": 0}, "structure_from_the_learned_potentials": {"cell_angstrom": [10.5, 10.5, 29.0], "elements": "O O Si O Si O Si O O O O Si O Si O O Si O O O O O O Si O O O O Si O O O Si Si Si O O Si O O Si O Si O O Si Si O O Si O Si Si O Si Si O O O O O O O O O O O Si O O Si Si Hf O O Hf O Hf Hf O O O O O O Hf O Hf O O O O O Hf Hf O Hf Hf O O Hf Hf O O Hf Hf Hf O O Hf O Hf O O O O O O Hf Hf O O O Hf O Hf O O O O O O O O O O O O Hf O O O Hf Hf O O O O W O Ti O W O O O O O O O O O Ti Ti O O Ti Ti O Ti", "tags": "11100011000100101010111111001111011110100100110001010000101110011011010122222211221222221121222212211121121121211122221212121121112111112112112111111111111111111111111111", "positions_angstrom": [[7.755, 3.266, 10.087], [3.738, 6.656, 9.432], [0.749, 7.738, 11.112], [10.055, 2.446, 8.801], [4.059, 4.326, 5.851], [10.076, 6.903, 7.643], [4.575, 7.306, 10.683], [10.204, 4.605, 10.322], [9.13, 8.247, 5.764], [6.52, 6.773, 7.606], [8.006, 0.011, 5.696], [4.16, 10.213, 11.455], [5.602, 4.932, 5.785], [1.937, 6.441, 5.543], [1.193, 7.663, 9.569], [5.473, 0.71, 6.434], [5.26, 5.873, 13.364], [7.048, 4.171, 7.838], [7.451, 9.203, 11.688], [9.766, 10.467, 7.549], [8.926, 0.134, 9.926], [5.821, 7.92, 9.902], [4.166, 0.04, 9.87], [3.813, 1.476, 9.212], [5.315, 2.201, 9.083], [9.787, 8.344, 11.278], [3.003, 5.303, 5.005], [2.064, 6.485, 7.168], [9.435, 3.19, 10.156], [6.888, 5.714, 13.439], [2.297, 4.672, 9.699], [4.857, 6.186, 11.825], [3.913, 1.186, 6.278], [8.596, 9.135, 10.539], [6.345, 3.492, 9.149], [5.501, 0.32, 12.143], [1.568, 8.761, 12.02], [9.46, 9.825, 6.059], [5.147, 4.586, 9.515], [7.665, 1.368, 7.891], [1.809, 9.397, 5.801], [8.238, 8.057, 9.379], [6.841, 5.403, 6.783], [6.835, 9.361, 7.81], [7.191, 4.707, 15.837], [1.226, 4.837, 10.912], [6.793, 7.977, 8.665], [0.389, 10.054, 5.275], [3.007, 0.001, 5.568], [6.895, 10.269, 12.778], [3.948, 2.685, 5.559], [3.679, 5.088, 8.919], [1.074, 7.456, 8.004], [0.328, 6.162, 5.238], [9.141, 1.09, 8.565], [9.542, 6.713, 6.116], [2.424, 3.334, 15.264], [3.537, 4.511, 7.332], [2.892, 0.449, 12.209], [4.926, 2.549, 15.606], [1.112, 6.262, 11.667], [3.166, 1.264, 7.723], [1.465, 8.93, 7.363], [1.615, 3.782, 12.121], [4.049, 8.59, 11.524], [2.218, 7.992, 5.039], [4.471, 4.531, 13.862], [7.787, 5.822, 14.803], [8.254, 5.712, 6.003], [2.625, 2.07, 10.172], [6.946, 0.243, 6.94], [4.026, 3.831, 15.276], [9.881, 8.845, 23.558], [2.878, 2.348, 21.989], [8.127, 4.752, 23.984], [8.13, 0.938, 22.469], [9.876, 2.35, 21.986], [4.629, 0.938, 22.472], [9.892, 2.335, 19.886], [9.918, 9.051, 17.938], [2.878, 7.595, 21.972], [1.13, 9.99, 23.99], [4.856, 8.851, 20.077], [8.133, 9.994, 23.99], [9.88, 5.068, 22.17], [6.38, 8.846, 23.562], [6.378, 10.322, 22.18], [1.131, 6.183, 22.452], [8.372, 0.992, 20.08], [10.344, 2.68, 15.293], [4.626, 9.993, 23.995], [1.256, 6.523, 20.296], [9.885, 7.596, 21.97], [2.88, 3.601, 23.57], [6.379, 3.604, 23.565], [8.127, 2.308, 23.941], [2.954, 2.124, 19.764], [9.878, 3.602, 23.568], [9.881, 10.322, 22.174], [4.681, 10.338, 16.183], [2.958, 7.609, 19.9], [6.021, 8.506, 15.79], [4.631, 2.306, 23.946], [7.606, 7.293, 15.423], [6.212, 2.607, 19.756], [1.13, 0.937, 22.468], [6.156, 1.159, 16.206], [8.784, 3.582, 17.71], [1.129, 7.547, 23.928], [1.232, 2.252, 16.98], [1.13, 4.746, 23.986], [9.524, 0.93, 14.346], [2.887, 9.046, 14.438], [4.396, 3.615, 19.361], [6.38, 5.069, 22.164], [8.132, 7.553, 23.923], [6.375, 2.348, 21.985], [2.881, 5.066, 22.172], [0.928, 5.423, 18.609], [8.13, 6.186, 22.45], [7.567, 9.011, 19.559], [4.631, 4.75, 23.986], [8.031, 3.5, 20.289], [2.879, 8.844, 23.56], [2.864, 1.306, 17.89], [8.518, 10.409, 18.212], [1.125, 2.303, 23.942], [10.109, 4.396, 19.776], [9.322, 5.118, 14.684], [7.811, 2.057, 15.308], [6.381, 7.599, 21.971], [2.54, 9.187, 18.866], [1.142, 1.366, 20.387], [4.136, 7.967, 16.63], [6.594, 4.509, 18.607], [9.15, 0.051, 16.108], [4.633, 7.552, 23.923], [0.72, 4.669, 16.663], [4.721, 5.366, 18.31], [2.879, 10.32, 22.176], [6.637, 1.636, 18.068], [4.69, 6.347, 20.289], [4.63, 6.185, 22.451], [2.967, 9.792, 17.062], [1.909, 6.014, 14.596], [0.827, 1.139, 13.274], [2.845, 6.192, 18.399], [10.192, 2.23, 11.255], [8.372, 4.98, 19.075], [10.492, 9.494, 14.278], [3.017, 7.42, 15.242], [6.497, 9.749, 14.281], [6.295, 7.848, 19.9], [6.979, 9.73, 17.05], [6.039, 7.095, 18.247], [1.32, 0.256, 16.237], [1.66, 3.442, 18.678], [4.198, 4.935, 16.454], [1.595, 8.139, 16.395], [9.481, 6.108, 18.158], [10.188, 1.452, 18.071], [8.117, 0.808, 12.982], [1.641, 9.872, 13.382], [0.085, 9.29, 16.278], [7.754, 6.306, 20.255], [4.821, 7.09, 14.377], [1.494, 1.999, 11.685], [8.623, 3.568, 15.931], [4.703, 1.264, 20.327], [0.894, 4.601, 14.924]]}, "structure_after_r2SCAN": {"cell_angstrom": [10.5, 10.5, 29.0], "elements": "O O Si O Si O Si O O O O Si O Si O O Si O O O O O O Si O O O O Si O O O Si Si Si O O Si O O Si O Si O O Si Si O O Si O Si Si O Si Si O O O O O O O O O O O Si O O Si Si Hf O O Hf O Hf Hf O O O O O O Hf O Hf O O O O O Hf Hf O Hf Hf O O Hf Hf O O Hf Hf Hf O O Hf O Hf O O O O O O Hf Hf O O O Hf O Hf O O O O O O O O O O O O Hf O O O Hf Hf O O O O W O Ti O W O O O O O O O O O Ti Ti O O Ti Ti O Ti", "tags": "11100011000100101010111111001111011110100100110001010000101110011011010122222211221222221121222212211121121121211122221212121121112111112112112111111111111111111111111111", "positions_angstrom": [[7.767, 3.294, 10.087], [3.749, 6.691, 9.418], [0.774, 7.794, 11.108], [10.055, 2.446, 8.801], [4.059, 4.326, 5.851], [10.076, 6.903, 7.643], [4.584, 7.366, 10.657], [10.203, 4.642, 10.296], [9.13, 8.247, 5.764], [6.52, 6.773, 7.606], [8.006, 0.011, 5.696], [4.262, 10.264, 11.428], [5.602, 4.932, 5.785], [1.937, 6.441, 5.543], [1.201, 7.686, 9.564], [5.473, 0.71, 6.434], [5.48, 6.0, 13.272], [7.048, 4.171, 7.838], [7.477, 9.203, 11.725], [9.766, 10.467, 7.549], [8.919, 0.137, 9.922], [5.793, 8.019, 9.865], [4.243, 0.084, 9.845], [3.853, 1.505, 9.185], [5.338, 2.234, 9.05], [9.816, 8.396, 11.285], [3.003, 5.303, 5.005], [2.064, 6.485, 7.168], [9.448, 3.216, 10.148], [7.12, 5.942, 13.223], [2.276, 4.741, 9.665], [4.937, 6.255, 11.77], [3.913, 1.186, 6.278], [8.597, 9.143, 10.548], [6.353, 3.523, 9.156], [5.59, 0.364, 12.141], [1.63, 8.816, 11.984], [9.46, 9.825, 6.059], [5.144, 4.609, 9.511], [7.665, 1.368, 7.891], [1.809, 9.397, 5.801], [8.227, 8.044, 9.407], [6.841, 5.403, 6.783], [6.835, 9.361, 7.81], [7.428, 4.944, 15.589], [1.218, 4.904, 10.884], [6.793, 7.977, 8.665], [0.389, 10.054, 5.275], [3.007, 0.001, 5.568], [7.012, 10.36, 12.767], [3.948, 2.685, 5.559], [3.682, 5.119, 8.91], [1.074, 7.456, 8.004], [0.328, 6.162, 5.238], [9.141, 1.09, 8.565], [9.542, 6.713, 6.116], [2.71, 3.448, 15.115], [3.537, 4.511, 7.332], [2.998, 0.535, 12.142], [5.198, 2.552, 15.422], [1.092, 6.311, 11.667], [3.166, 1.264, 7.723], [1.465, 8.93, 7.363], [1.653, 3.863, 12.087], [4.087, 8.65, 11.519], [2.218, 7.992, 5.039], [4.794, 4.61, 13.77], [8.053, 6.059, 14.568], [8.254, 5.712, 6.003], [2.684, 2.149, 10.125], [6.946, 0.243, 6.94], [4.331, 3.876, 15.152], [10.318, 9.004, 23.396], [3.314, 2.506, 21.827], [8.563, 4.91, 23.823], [8.566, 1.096, 22.308], [10.312, 2.508, 21.824], [5.065, 1.096, 22.311], [10.303, 2.491, 19.773], [10.207, 9.306, 17.827], [3.314, 7.754, 21.811], [1.566, 10.148, 23.828], [5.251, 8.986, 19.938], [8.569, 10.152, 23.829], [10.316, 5.227, 22.008], [6.816, 9.005, 23.4], [6.814, 10.481, 22.019], [1.567, 6.342, 22.291], [8.725, 1.19, 19.974], [10.575, 2.894, 15.103], [5.062, 10.152, 23.834], [1.689, 6.647, 20.149], [10.321, 7.754, 21.808], [3.316, 3.76, 23.409], [6.815, 3.763, 23.404], [8.563, 2.466, 23.78], [3.371, 2.273, 19.57], [10.314, 3.761, 23.406], [10.317, 10.481, 22.012], [4.974, 10.43, 16.233], [3.374, 7.757, 19.75], [6.261, 8.585, 15.83], [5.067, 2.464, 23.784], [7.879, 7.512, 15.226], [6.643, 2.741, 19.582], [1.566, 1.095, 22.306], [6.48, 1.199, 16.009], [9.101, 3.911, 17.423], [1.565, 7.706, 23.767], [1.546, 2.451, 16.817], [1.566, 4.904, 23.824], [9.675, 1.117, 14.21], [3.123, 9.255, 14.339], [4.817, 3.747, 19.21], [6.816, 5.228, 22.003], [8.568, 7.712, 23.762], [6.811, 2.507, 21.824], [3.317, 5.225, 22.01], [1.358, 5.599, 18.44], [8.566, 6.345, 22.289], [7.925, 9.184, 19.437], [5.067, 4.909, 23.825], [8.457, 3.672, 20.099], [3.315, 9.003, 23.399], [3.144, 1.45, 17.722], [8.781, 10.645, 18.09], [1.561, 2.461, 23.781], [10.528, 4.536, 19.566], [9.577, 5.331, 14.461], [8.031, 2.274, 15.054], [6.818, 7.758, 21.81], [2.872, 9.335, 18.761], [1.56, 1.538, 20.22], [4.325, 8.079, 16.513], [6.988, 4.682, 18.465], [9.362, 0.317, 16.014], [5.069, 7.711, 23.762], [1.046, 4.849, 16.49], [5.124, 5.48, 18.156], [3.315, 10.479, 22.015], [7.087, 1.788, 17.851], [5.125, 6.486, 20.121], [5.066, 6.344, 22.289], [3.197, 9.949, 16.95], [2.214, 6.147, 14.432], [1.006, 1.257, 13.221], [3.267, 6.356, 18.246], [10.232, 2.286, 11.257], [8.798, 5.14, 18.879], [10.62, 9.655, 14.183], [3.231, 7.595, 15.102], [6.686, 9.998, 14.34], [6.69, 7.979, 19.731], [7.281, 9.824, 16.982], [6.393, 7.294, 18.02], [1.556, 0.431, 16.096], [2.099, 3.629, 18.481], [4.542, 4.92, 16.368], [1.793, 8.296, 16.251], [9.92, 6.333, 18.059], [10.482, 1.73, 17.916], [8.266, 0.874, 12.846], [1.791, 9.98, 13.311], [0.308, 9.496, 16.152], [8.124, 6.471, 20.053], [5.051, 7.209, 14.297], [1.562, 2.082, 11.625], [8.842, 3.787, 15.666], [5.129, 1.415, 20.144], [1.17, 4.743, 14.754]]}, "run_times": ["melt and quench of 2 cells with the learned potential PET-MAD, 64 runs (170 atoms): 3,708 to 6,446 s each on 4 vCPUs (AMD EPYC).", "r²SCAN relaxation, 128 runs (170 atoms): 111 to 1,023 s each on 16 vCPUs (AMD EPYC, Intel Xeon).", "HSE06 single point, 4 runs (170 atoms): 633 to 946 s each on 16 vCPUs (AMD EPYC, Intel Xeon)."]}